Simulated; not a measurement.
{"step": "Ir(hfac)(CO)* → Ir(CO)* + hfac*", "abbreviations": {"hfac": "hexafluoroacetylacetonate, C5HO2F6"}, "face": "Ir(211)", "about": "Part of a network of reactions for the thermal atomic layer deposition of Ir on itself. The slab was cut from the crystal at rev-vdW-DF2's lattice (a = 3.859 Å), and is 8.5 Å thick, with its lowest 50% of atoms held. It has (111) terraces three atoms wide, between (100) steps. In rev-vdW-DF2's tests of this slab with Cl, CO and an adatom, a finer k-mesh than the energies' moved an energy of adsorption by up to 0.008 eV (0.4%), a wider cell (where the site was the same) by 0.009 eV (0.5%), and more held layers by 0.02 eV (1.2%), where the percentages are of those energies' mean size.", "method": "Plane-wave PAW DFT in our DFT code. rev-vdW-DF2 made the structures and vibrations, from starts that learned potentials proposed, and r²SCAN+rVV10, optB88-vdW and RPBE are single points on those structures. optB88-vdW is close kin to rev-vdW-DF2, so their agreement shows little, and RPBE has no dispersion, so it binds large fragments too weakly. A star marks what is adsorbed. Each fragment is alone in its cell on a clean face, where a film that grows is crowded and rough. Energies are electronic, with no zero-point energy unless they say so. The slab is Ir120, with its lowest 60 atoms held, in a cell of 1.82 nm² by 25 Å, with a dipole correction. Its k-mesh is 2×2 shifted for structures and 2×2 shifted for energies, which are extrapolated from a Gaussian smearing of 0.2 eV. Each energy had a search for lower electronic states. rev-vdW-DF2's also tested for a magnet, and the other methods have spin only where it found one. Wavenumbers are with the slab held still, so by the reduced mass the stretch of a bond to one of its atoms is too low, by up to about half where that atom is much the lighter. Reactants and products are each at their lowest found, and apart, from runs that aren't among those timed here. Atoms count as bonded within 1.22 times the sum of their covalent radii plus 0.1 Å, and hollows of different stacking aren't told apart.", "search": "The learned potential PET-MAD began 32 scans, and refined the lowest, which it also tried at 24 other places. Another learned potential climbed from 32 copies of the lowest tops. DFT tried 3 of the lowest paths, and a lower one may exist. Moves between sites and conformers are taken to be faster than the step. One calculator jumped between all these structures, which is the likely cause of any warning on its trajectory's energy.", "known_errors": ["Against 15 barriers of small molecules on Ru, Rh, Ir and NiAl, derived from measurements (three are those of functionals that match molecular beams, one of them RPBE), the mean absolute error was 0.41 eV (46% of the mean size) in rev-vdW-DF2, 0.50 (55%) in r²SCAN+rVV10, 0.35 (39%) in optB88-vdW and 0.16 (18%) in RPBE. On average rev-vdW-DF2 put the 7 from the gas 0.56 eV (77%) too low, the 5 splittings on the surface 0.29 eV (31%) too low and the 3 recombinations 0.28 eV (22%) too high. In rev-vdW-DF2, 29 differences between them of over 0.2 eV (0.87 on average) were 58% off, and 86% had the right sign. So rev-vdW-DF2 missed our pass mark (0.2 eV and 25%, with differences under 50% off and 85% right in sign). RPBE met it. Trends between faces are barely tested. No measured case had a halogen, a precursor or a large ligand, or was on Mo or a silicide.", "In all 26 whole reactions that were checked against tabulated enthalpies (of metal halides, carbonyls and RuO₄), all four methods put the way from the gaseous precursor to the film too far uphill, by a mean 1.6 to 1.9 eV a molecule (47% to 57% of the mean size). Their spread doesn't show this error, and how it's shared among the steps is unknown.", "A random 162 steps were searched again on PET-MAD alone, about three times as hard and from another seed. In rev-vdW-DF2 its top was over 0.1 eV lower (about 14% of a typical barrier) in 24, and that much higher in 11. Only 10 of the lower ones were converged saddles that lead to the products, and those were at most 0.5 eV lower.", "As a test of the program alone, VASP made r²SCAN+rVV10 single points on the same structures for 1099 steps of smaller fragments without spin. Its barriers differed from our DFT code's by a mean 0.004 eV (0.6% of their mean size), and by at most 0.03."], "outcome": "In DFT a rough band between a minimum of the reactants and one of the products showed no saddle above both, so the top is the highest minimum on it.", "top_above_the_reactants_eV": {"rev-vdW-DF2": 0.26, "r²SCAN+rVV10": 0.28, "optB88-vdW": 0.17, "RPBE": -0.11, "range": "0.39 eV, 190% of their mean size (0.11 eV without RPBE)"}, "reaction_energy_eV": {"rev-vdW-DF2": -0.36, "r²SCAN+rVV10": -0.33, "optB88-vdW": -0.35, "RPBE": -0.86, "range": "0.53 eV, 112% of their mean size (0.03 eV without RPBE)", "signs": "agree"}, "rates": {"about": "By transition-state theory, at kT/h over the highest in free energy of the top and the two sides, with no tunnelling, diffusion or count of equivalent paths. Where two fragments meet, a constant is per site, and is to be multiplied by both coverages. The adsorbate's atoms vibrate harmonically on a rigid slab, with imaginary modes and those under 50 cm⁻¹ raised to that, which understates the entropy of what is loosely bound.", "°C": [200, 300, 400], "forward": {"rev-vdW-DF2_zero_point_change_to_the_top_eV": 0.02, "rev-vdW-DF2_prefactor_over_the_top_at_300_°C_per_s": "1.1e+14", "log10_rate_constant_per_s": {"rev-vdW-DF2": [11.0, 11.6, 12.0], "r²SCAN+rVV10": [10.8, 11.4, 11.9], "optB88-vdW": [11.9, 12.4, 12.7], "RPBE": [13.0, 13.1, 13.1], "range": [2.2, 1.7, 1.2], "range_without_RPBE": [1.1, 1.0, 0.8]}}, "backward": {"rev-vdW-DF2_zero_point_change_to_the_top_eV": 0.0, "rev-vdW-DF2_prefactor_over_the_top_at_300_°C_per_s": "3.7e+13", "log10_rate_constant_per_s": {"rev-vdW-DF2": [6.8, 8.1, 9.0], "r²SCAN+rVV10": [7.0, 8.2, 9.1], "optB88-vdW": [7.9, 9.0, 9.8], "RPBE": [3.6, 5.2, 6.4], "range": [4.3, 3.8, 3.4], "range_without_RPBE": [1.1, 0.9, 0.8]}}}, "in_rev-vdW-DF2": {"apart": {"Ir(hfac)(CO)*": "Ir to 5 Ir; O to 1 Ir; C to 1 Ir (×3)", "Ir(CO)*": "Ir to 5 Ir", "hfac*": "O to 1 Ir (×2); C to 1 Ir (×2)"}, "along_the_path": {"before": {"eV_against_the_top_on_the_structures_mesh": -0.01, "parting_Ir1–O9_Å": 2.31, "bonded": "Ir to 5 Ir; O to 1 Ir; C to 1 Ir (×2)"}, "top": {"eV_against_the_top_on_the_structures_mesh": 0.0, "parting_Ir1–O9_Å": 3.04, "bonded": "Ir to 5 Ir; O to 1 Ir; C to 1 Ir (×2)"}, "after": {"eV_against_the_top_on_the_structures_mesh": 0.0, "parting_Ir1–O9_Å": 3.04, "bonded": "Ir to 5 Ir; O to 1 Ir; C to 1 Ir (×2)"}}, "at_the_top": {"bonds_to_the_slab_Å": {"Ir1–Ir(s)": [2.6, 2.62, 2.63, 2.67, 2.81], "O4–Ir(s)": [1.98], "C5–Ir(s)": [2.19], "C6–Ir(s)": [2.17]}, "own_bonds_Å": {"Ir1–C2": 1.86, "C2–O3": 1.16, "O4–C5": 1.35, "C5–C6": 1.45, "C6–C8": 1.46, "C8–O9": 1.22, "C8–C10": 1.56, "C10–F11": 1.36, "C10–F12": 1.35, "C10–F13": 1.36, "C5–C14": 1.54, "C14–F15": 1.36, "C14–F16": 1.35, "C14–F17": 1.35}, "bader_charge_e": -0.69, "bader_charges_e": {"Ir1": 0.2, "C2": 0.96, "O3": -1.08, "O4": -0.93, "C5": 0.55, "C6": -0.12, "C8": 1.0, "O9": -1.06, "C10": 1.74, "F11": -0.64, "F12": -0.62, "F13": -0.64, "C14": 1.76, "F15": -0.61, "F16": -0.64, "F17": -0.64}, "work_function_eV": {"clean": 5.53, "with_it": 5.84}, "d_band_centre_of_the_bonded_atoms_when_clean_eV": -2.05, "largest_move_of_a_slab_atom_Å": 0.14, "wavenumbers_cm-1": "25 26 29 38 45 58 66 71 81 89 103 110 132 134 196 218 228 235 290 315 387 405 410 418 437 468 491 491 518 536 567 622 674 703 727 771 824 891 986 1042 1067 1087 1107 1114 1177 1220 1238 1393 1645 1985 3059", "structure_Å": "Ir1 0.00 0.00 0.83; C2 -0.33 0.91 2.43; O3 -0.53 1.48 3.41; O4 4.75 1.81 1.94; C5 5.31 0.57 1.95; C6 4.57 -0.65 2.26; H7 5.19 -1.47 2.63; C8 3.18 -0.69 2.68; O9 2.39 0.24 2.70; C10 2.64 -2.07 3.18; F11 3.54 -3.08 3.05; F12 2.31 -1.98 4.48; F13 1.54 -2.42 2.48; C14 6.75 0.61 2.48; F15 6.71 0.81 3.83; F16 7.46 1.63 1.96; F17 7.42 -0.54 2.27; Ir(s) -0.06 1.35 -1.39; Ir(s) 0.50 -1.40 -1.34; Ir(s) 2.34 0.41 -0.68; Ir(s) -2.34 0.86 0.02; Ir(s) -1.77 -1.83 0.03; Ir(s) 4.20 2.19 0.08; Ir(s) 4.82 -0.52 0.11"}}, "notes": ["Whatever has over nine atoms other than H is in a wider cell than the rest. Each energy is taken against its own cell's clean slab.", "In RPBE the top lies below the reactants or the products, so the barrier is only the rise to the higher of those."], "run_times": ["a search for a fragment's poses with the learned potential PET-MAD (137 atoms): 2,316 s on 16 vCPUs (Intel Xeon).", "a search for a step's saddles with the learned potential PET-MAD (137 atoms): 2,907 s on 16 vCPUs (AMD EPYC).", "rev-vdW-DF2 search for a saddle and its ends in our DFT code, with the learned potential PET-MAD choosing the steps, 2 runs (137 atoms): 1,641 to 11,041 s each on 16 vCPUs (AMD EPYC, Intel Xeon).", "rev-vdW-DF2 relaxation of a slab in our DFT code (120 atoms): 117 s on 16 vCPUs (AMD EPYC).", "rev-vdW-DF2 single point on a slab in our DFT code, with a search for lower electronic states, 3 runs (120 to 137 atoms): 74 to 1,401 s each on 16 vCPUs (AMD EPYC, Intel Xeon).", "r²SCAN+rVV10 single point on a slab in our DFT code, with a search for lower electronic states, 2 runs (120 to 137 atoms): 294 to 396 s each on 16 vCPUs (AMD EPYC).", "optB88-vdW single point on a slab in our DFT code, with a search for lower electronic states, 2 runs (120 to 137 atoms): 106 to 304 s each on 16 vCPUs (AMD EPYC, Intel Xeon).", "RPBE single point on a slab in our DFT code, with a search for lower electronic states, 2 runs (120 to 137 atoms): 73 to 81 s each on 16 vCPUs (AMD EPYC).", "searches for saddles and their ends with a learned potential, and not DFT (137 atoms): 62 s on one shared H100.", "rev-vdW-DF2 force constants of an adsorbate by finite differences in our DFT code, 3 runs (137 atoms): 1,469 to 2,452 s each on 16 vCPUs (AMD EPYC, Intel Xeon)."]}